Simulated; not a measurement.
{"formula": "Zn5Se4S", "space_group": "R3m", "property": "self-trapping of a carrier as a small polaron", "of": {"carrier": "electron"}, "method": {"name": "r²SCAN supercell at one k-point, searched from several distortions in PBEsol, with the carrier's self-interaction avoided by taking its energy from an orbital of the distorted, neutral cell and its forces from a run with a twentieth of it, and corrected for the cell's size", "program": "VASP 6.6.1, with our DFT code for the permittivities, and pydefect 0.10.1 for the correction", "known_error": "In 34 cases in oxides and halides, of which only three were free holes, it agreed with measurement on whether a carrier traps itself."}, "notes": ["Only a few of the crystal's bonds and sites were distorted, so a trap elsewhere isn't ruled out.", "The remaining notes are on the crystal's structure and ground state.", "The gap in r²SCAN is typically 20 to 30% too narrow, by our tests."], "caution": "Some of these results are doubtful; see the notes after them.", "values": {"trapping_energy_eV": 0.0}, "structure": {"cell": {"a": 3.967, "c": 48.6}, "sites": [["Zn", "3a", 0, 0, 0], ["Zn", "3a", 0, 0, 0.1978], ["Zn", "3a", 0, 0, 0.3956], ["Zn", "3a", 0, 0, 0.5988], ["Zn", "3a", 0, 0, 0.7968], ["Se", "3a", 0, 0, 0.1474], ["Se", "3a", 0, 0, 0.5484], ["Se", "3a", 0, 0, 0.7464], ["Se", "3a", 0, 0, 0.9495], ["S", "3a", 0, 0, 0.3476]], "relaxed_in": "r²SCAN", "starting_structure": "a calculated one from the Materials Project"}, "ground_state": {"method": "r²SCAN", "program": "our DFT code", "energy_above_hull_meV_per_atom": 8, "magnetic_order": "none"}, "repeats": [{"of": "the study of self-trapping", "report": ["Our DFT code checked the electron's lowest localised state with r²SCAN, on VASP's structures and with its own PAW files. It didn't repeat the search or the permittivities. Its orbitals weren't examined, so only VASP's show that the electron is localised, and on which atoms. With VASP's values in brackets, the electron costs 1.07 eV more than a free one (1.06). Its hopping barrier is 0.00 eV (0.00), since a free electron needn't hop.", "Our DFT code only recomputed the energies on VASP's structures."], "run_times": {"this_calculation": ["Our DFT code, r²SCAN single point, 2 runs (70 atoms, 1 k-point): 48 to 49 s each on 4 vCPUs (AMD EPYC).", "Our DFT code, r²SCAN single point with band energies (10 atoms, 100 k-points, bands at 17 k-points): 20 s on 4 vCPUs (AMD EPYC).", "pydefect, finite-size charge corrections: 2 s on 4 vCPUs (AMD EPYC).", "Together these used 7.9 vCPU-minutes."]}}], "notes_on_the_results": {"notes": ["The supercell has 70 atoms, and its images lie 10.5 Å apart. In that cell, at one mean-value k-point, away from Γ, VASP relaxed four starting distortions with PBEsol, in which none bound the electron, and then the likeliest of them with r²SCAN. In r²SCAN, at that k-point, the undistorted cell's lowest empty orbital is 49% on Zn, 27% on S and 24% on Se, counting only what lies within spheres about the atoms, which would miss much of it if it is s-like.", "No self-trapped electron was found. Held on a single Zn (one with 3 S and 1 Se neighbours), it costs 1.06 eV more than a free electron at the conduction-band bottom, and is on the verge of spreading out. So the trapping energy is given as 0. A large polaron, wider than the cell, isn't ruled out.", "A starting distortion around a single atom was calculated for Zn, and for no other element. A lower state may have been missed, since the starting structures covered three of the five sites of Zn."]}, "run_times": {"this_property": ["Our DFT code, r²SCAN single point (10 atoms, 49 k-points): 9 s on 4 vCPUs (AMD EPYC).", "Our DFT code, r²SCAN DFPT Γ-point phonons, permittivity and Born charges with their ground state (10 atoms, 100 k-points, further k-points of its own for the field's response): 76 s on 16 vCPUs (AMD EPYC).", "pydefect, finite-size charge corrections: 3 s on 4 vCPUs (AMD EPYC)."]}}